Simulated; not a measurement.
{"formula": "Ba5PtAg2O", "space_group": "Cmc2_1", "property": "plasma frequency and Fermi velocity", "method": {"name": "r²SCAN", "program": "The DFT code and BoltzTraP2 26.3.1", "known_error": "In our tests on 28 metals, its plasma frequencies missed the measured ones by 13% in the median and were mostly too high, most of all in the magnets Fe and FeSn, at 1.7 and 2.6 times the measured."}, "notes": ["BoltzTraP2 interpolated the bands from 1050 irreducible k-points. The sums over the Fermi surface are at 300 K, without spin–orbit coupling. The plasma frequency is Drude's, unscreened. All electrons are taken to have one mean free path λ, which isn't calculated. Correlations that make electrons heavier are left out."], "structure": {"cell": {"a": 4.574, "b": 20.111, "c": 14.401}, "sites": [["Ba", "4a", 0, 0.003, 0], ["Ba", "4a", 0, 0.1552, 0.245], ["Ba", "4a", 0, 0.1777, 0.6125], ["Ba", "4a", 0, 0.2055, 0.9071], ["Ba", "4a", 0, 0.4624, 0.227], ["Pt", "4a", 0, 0.306, 0.2627], ["Ag", "4a", 0, 0.3716, 0.5642], ["Ag", "4a", 0, 0.3847, 0.9152], ["O", "4a", 0, 0.0522, 0.6472]], "relaxed_in": "r²SCAN", "starting_structure": "a calculated one from the Alexandria database"}, "values": {"plasma_frequency_eV": 1.56, "rms_fermi_velocity_1e5_m_per_s": 2.5, "resistivity_times_mean_free_path_1e-16_ohm_m2": 54.7, "lowest_plasma_frequency_eV": 1.41, "highest_plasma_frequency_eV": 1.64, "resistivity_times_mean_free_path_along_best_axis_1e-16_ohm_m2": 50.8, "resistivity_times_mean_free_path_along_worst_axis_1e-16_ohm_m2": 60.1}, "ground_state": {"method": "r²SCAN", "program": "dft", "energy_above_hull_meV_per_atom": 52, "magnetic_order": "none"}, "notes_on_the_results": {"notes": ["The plasma frequency is 1.64 eV along c, 1.61 along a and 1.41 along b, with a root mean square of 1.56. On their own k-mesh, these sums have 0.54 states per eV and atom at the Fermi level.", "The resistivity times λ is 50.8 × 10⁻¹⁶ Ω m² along a, 54.0 along c and 60.1 along b, with a harmonic mean of 54.7."]}, "run_times": {"this_property": ["r²SCAN single point with band energies, 10 runs (18 atoms, 80 k-points): from 27 s (bands at 28 k-points) to 2.3 min (bands at 320 k-points) on 16 vCPUs (AMD EPYC), summing to 16 min.", "BoltzTraP2, band interpolation and Boltzmann transport, 5 runs (18 atoms, 8 bands): from 2 s (28 irreducible k-points) to 7 s (1,050 irreducible k-points) on 4 vCPUs (AMD EPYC), summing to 17 s.", "Together these used 4.4 vCPU-hours."]}}